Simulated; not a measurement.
{"formula": "Ti2Mn2RuIrSi2", "space_group": "P-4m2", "property": "orbital make-up of the electronic states", "method": {"name": "r²SCAN, with Löwdin's projections of the states", "program": "our DFT code", "known_error": "In our tests on 61 crystals, our DFT code and VASP agreed within 0.05 eV on a centre and 1 point on a share nine times in ten, but another choice of orbitals often changes a share by 10 to 60% of itself, and typically moves a centre by 0.1 eV, or by 0.3 for an early metal's d and 0.7 for a metal's p."}, "notes": ["Our DFT code projects the states on free atoms' orbitals, made orthogonal by Löwdin's method, and our own script averages over energy, so counts and shares are approximate.", "A shell's centre is the mean energy of the middle 80% of its filled states, over all its element's atoms, and its marks are the means around their 10% and 90% points. Its count includes its share of the bonds, so a formally empty shell has one too.", "Energies are from the Fermi level, and states are counted down to −12 eV, or −17 for Ti 3d and Si 3p. A shell may have gaps between its marks, so its centre is a mean and needn't be a level. Weight in a distant band can pull a mark far out, and the centre too.", "Densities of states are of both spins, and are converged to about 5%, except beside narrow peaks and in dips. Those at the Fermi level are averaged over about 0.1 eV, so beside a steep edge they take in its tail.", "The rest of the states lies in shells that aren't named, such as most elements' outer s, or in no orbital, as between the atoms. Most metals' empty p shells aren't projected on, so their neighbours' counts and shares take in part of that weight.", "These states are calculated without spin–orbit coupling, which would split Ir 5d.", "The remaining notes are on the crystal's structure and ground state.", "r²SCAN can give a metal moments that are too large, or that the real one lacks, and can choose the wrong order."], "values": {"filled_shells": {"Ti 3d": {"electrons_per_atom": 2.9, "centre_eV": -2.49, "lower_mark_eV": -5.7, "upper_mark_eV": -0.7}, "Mn 3d": {"electrons_per_atom": 6.1, "centre_eV": -1.27, "lower_mark_eV": -3.9, "upper_mark_eV": -0.3}, "Ru 4d": {"electrons_per_atom": 7.5, "centre_eV": -3.05, "lower_mark_eV": -5.3, "upper_mark_eV": -1.1}, "Ir 5d": {"electrons_per_atom": 8.0, "centre_eV": -3.91, "lower_mark_eV": -5.9, "upper_mark_eV": -1.7}, "Si 3p": {"electrons_per_atom": 3.0, "centre_eV": -4.39, "lower_mark_eV": -6.4, "upper_mark_eV": -1.6}}, "states_at_the_fermi_level_per_eV_per_atom": 0.43, "mean_states_per_eV_per_atom_in_ranges_from_the_fermi_level": {"−1.5 to 0 eV": 1.05, "−0.3 to 0 eV": 0.62, "0 to 0.3 eV": 0.35, "0 to 1.5 eV": 0.21}, "shares_at_the_fermi_level_percent": {"Mn 3d": 67, "Ru 4d": 12, "Ir 5d": 7, "Ti 3d": 6, "Si 3p": 2, "the rest": 7}, "states_at_the_fermi_level_per_eV_per_atom_of_its_element": {"Ti 3d": 0.1, "Mn 3d": 1.16, "Ru 4d": 0.4, "Ir 5d": 0.22, "Si 3p": 0.03}}, "structure": {"cell": {"a": 4.154, "c": 5.865}, "sites": [["Ti", "2g", 0, 0.5, 0.2452], ["Mn", "1a", 0, 0, 0], ["Mn", "1c", 0.5, 0.5, 0.5], ["Ru", "1b", 0.5, 0.5, 0], ["Ir", "1d", 0, 0, 0.5], ["Si", "2g", 0, 0.5, 0.7546]], "relaxed_in": "r²SCAN", "starting_structure": "a calculated one from the Open Quantum Materials Database"}, "ground_state": {"method": "r²SCAN", "program": "our DFT code", "energy_above_hull_meV_per_atom": 103, "magnetic_order": "ferromagnetic"}, "notes_on_the_results": {"notes": ["Within 1.5 eV of the Fermi level the density of states, per eV and atom and averaged over about 0.1 eV, is highest (1.63) at −0.55 eV. It stays above half of that from −1.28 to −0.23 eV. Unaveraged, it is under 0.002, as in a gap or a very light band, from about +0.63 to +0.93 eV."]}, "run_times": {"this_property": ["Our DFT code, r²SCAN single point with density of states (8 atoms, 486 k-points, 2,816-point k-mesh for the density of states, spin-polarised): 42 s on 16 vCPUs (AMD EPYC)."]}}